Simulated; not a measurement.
{"formula": "Pd5PtAg4", "space_group": "P4/mmm", "property": "relaxed structure and formation energy", "method": {"name": "r²SCAN", "program": "dft", "known_error": "On alloys and other crystals with few anions or none in our tests, it missed measured formation enthalpies by 0.05 eV per atom and volumes by 1.5% on average. Its competing phases and elements may have used any of our builds. Put on one zero, their energies agreed within 0.13 meV per atom in nine of ten, but about one magnetic run in fifty ended in another state."}, "notes": ["A learned potential took the relaxation's first steps, and DFT finished it. No distortion of lower symmetry was looked for, except any that an order of spins or orbitals brings, so the crystal may be unstable against one.", "The values with spin–orbit coupling rest on a further run, with no atom moved and the spins started along c. All the others leave it out.", "The hull is built from a list of measured and predicted phases of these elements, in the same method. Most of those were relaxed by a learned potential and then loosely by DFT, which in a few left the potential's cell as it was.", "In our tests the cohesive energies of 22 transition metals missed by 0.4 eV per atom on average, and a compound carries its elements' errors in proportion.", "The states at the Fermi level are averaged over about 0.1 eV.", "A label such as Pd1 counts that element's sites, in the structure's order.", "The formation energy is relative to fcc Pd (ferromagnetic in r²SCAN, unlike the real metal; the moments lower that metal by about 10 meV per Pd atom), fcc Pt and fcc Ag.", "Our list of phases has no other structure of this formula, so none was compared.", "The magnetic orders were compared without spin–orbit coupling, which is strong on Pt, and can change which is lowest."], "caution": "Some of these results are doubtful; see the notes after them.", "structure": {"cell": {"a": 2.806, "c": 20.079}, "sites": [["Pd", "1a", 0, 0, 0], ["Pd", "2g", 0, 0, 0.2017], ["Pd", "2g", 0, 0, 0.4041], ["Pt", "1d", 0.5, 0.5, 0.5], ["Ag", "2h", 0.5, 0.5, 0.1009], ["Ag", "2h", 0.5, 0.5, 0.3024]], "relaxed_in": "r²SCAN", "before_relaxation": {"source": "a calculated one from the Alexandria database", "space_group": "P4/mmm", "cell": {"a": 2.825, "c": 20.42}, "sites": [["Pd", "1a", 0, 0, 0], ["Pd", "2g", 0, 0, 0.2021], ["Pd", "2g", 0, 0, 0.4046], ["Pt", "1d", 0.5, 0.5, 0.5], ["Ag", "2h", 0.5, 0.5, 0.1011], ["Ag", "2h", 0.5, 0.5, 0.3029]]}}, "values": {"formation_energy_eV_per_atom": -0.05, "energy_above_hull_meV_per_atom": 22, "cohesive_energy_eV_per_atom": 3.82, "band_gap_eV": 0.0, "states_at_fermi_level_per_eV_per_atom": 0.57, "unenhanced_sommerfeld_coefficient_mJ_per_K2_per_mol_of_atoms": 1.34, "density_g_per_cm3": 12.17, "volume_Å3_per_atom": 15.81, "magnetic_order": "ferromagnetic", "kind_of_order_is_decided_in_this_method": false, "net_moment_μB_per_formula_unit": 0.93, "formation_energy_with_spin_orbit_eV_per_atom": -0.053, "band_gap_with_spin_orbit_eV": 0.0, "states_at_fermi_level_with_spin_orbit_per_eV_per_atom": 0.64, "dimensions_of_bonding": 3, "is_polar": false, "nearest_neighbours_Å": {"Pd–Pt": 2.77, "Ag–Ag": 2.81, "Pd–Pd": 2.81}, "neighbours": {"Pd1": "4 Pd at 2.81 Å and 8 Ag at 2.84 Å [cuboctahedron]", "Pd2": "4 Pd at 2.81 Å and 8 Ag at 2.83 Å [cuboctahedron]", "Pd3": "4 Pt at 2.77 Å, 4 Pd at 2.81 Å and 4 Ag at 2.85 Å [cuboctahedron]", "Pt": "8 Pd at 2.77 Å and 4 Pt at 2.81 Å [cuboctahedron]", "Ag1": "4 Ag at 2.81 Å and 8 Pd (4 at 2.83 and 4 at 2.84 Å) [cuboctahedron]", "Ag2": "4 Ag at 2.81 Å and 8 Pd (4 at 2.83 and 4 at 2.85 Å) [cuboctahedron]"}, "shortest_distances_of_other_pairs_Å": {"Pt–Ag": 3.97}, "lowest_mixture_of_other_formulas": [{"formula": "PdAg", "space_group": "R-3m", "share_of_atoms": 0.6, "formation_energy_eV_per_atom": -0.076, "structure_is_from": "the Materials Project"}, {"formula": "Pd2PtAg", "space_group": "Cmmm", "share_of_atoms": 0.4, "formation_energy_eV_per_atom": -0.066, "structure_is_from": "OQMD"}], "energy_above_that_mixture_meV_per_atom": 22}, "notes_on_the_results": {"notes": ["The magnetic order is undecided, since the lowest states are too close to rank with confidence. DFT often gives a metal weak moments that the real one lacks, so this one's may not be real.", "Spin–orbit coupling takes its largest spin moment from 0.37 to 0.21 μB."]}, "run_times": {"relaxation_and_ground_state": ["The learned potential PET-MAD, first guess at the structure, which DFT may not use (10 atoms): 11 s on 4 vCPUs (AMD EPYC).", "r²SCAN single point, 9 runs (10 atoms): from 11 s (196 k-points, light settings) to 28 s (196 k-points, spin-polarised, light settings) on 4 vCPUs (AMD EPYC), summing to 3.0 min.", "r²SCAN single point, 5 runs (spin-polarised): from 16 s (20 atoms, 162 k-points, light settings) to 36 s (20 atoms, 338 k-points) on 16 vCPUs (AMD EPYC), summing to 2.1 min.", "r²SCAN relaxation, 3 runs (spin-polarised): from 19 s (10 atoms, 242 k-points, 5 steps) to 49 s (20 atoms, 338 k-points, 4 steps) on 16 vCPUs (AMD EPYC), summing to 89 s.", "r²SCAN single point (20 atoms, 98 k-points, spin-polarised, light settings): 7.0 min on 4 vCPUs (AMD EPYC).", "r²SCAN single point, 7 runs (spin-polarised, light settings): from 45 s (20 atoms, 100 k-points) to 2.9 min (40 atoms, 64 k-points) on 16 vCPUs (AMD EPYC), summing to 12 min.", "r²SCAN single point with band energies (10 atoms, 676 k-points, bands at 155 k-points, spin-polarised): 25 s on 16 vCPUs (AMD EPYC).", "r²SCAN single point with density of states (10 atoms, 100 k-points, 800-point k-mesh for the density of states, spin-polarised): 15 s on 16 vCPUs (AMD EPYC).", "r²SCAN+SOC single point with density of states (10 atoms, 100 k-points, 800-point k-mesh for the density of states): 33 s on 16 vCPUs (AMD EPYC).", "Together these used 5.2 vCPU-hours."]}}